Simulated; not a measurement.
{"formula": "C20H28S4", "space_group": "P-1", "property": "refractive index and optical absorption", "method": {"name": "r²SCAN+rVV10 by independent particles, moved to HSE06's gap, without excitons, local fields, phonons or spin–orbit coupling", "program": "dft", "known_error": "In our tests on three crystals of molecules or rare-gas atoms the refractive index was 6 to 9% too high, partly because their relaxed cells are denser than the measured ones."}, "notes": ["Local fields, which are strong in a molecule or a molecular ion, would lower the index most along its bonds, and can halve the birefringence.", "The onsets rest on HSE06's gap, which is too narrow in such crystals, and leave out excitons, which lower a real edge and so take back much of that error, or reverse it. In our two tests, that gap lay 0.3 and 0.4 eV above the measured edge of absorption."], "caution": "The crystal's structure or ground state is in some doubt; see the notes after the results.", "structure": {"cell": {"a": 5.84, "b": 6.498, "c": 13.166, "alpha": 87.13, "beta": 82.58, "gamma": 74.81}, "sites": [["C", "2i", -0.0008, 0.4618, 0.1708], ["C", "2i", 0.0909, 0.9782, 0.5292], ["C", "2i", 0.1113, 0.0882, 0.1103], ["C", "2i", 0.2017, 0.2562, 0.1591], ["C", "2i", 0.2668, 0.1748, 0.2663], ["C", "2i", 0.3397, 0.3379, 0.33], ["C", "2i", 0.3849, -0.0028, 0.655], ["C", "2i", 0.4145, 0.3009, 0.0896], ["C", "2i", 0.4522, 0.796, 0.6223], ["C", "2i", 0.4663, 0.9616, 0.2682], ["H", "2i", -0.0435, 0.0562, 0.1583], ["H", "2i", 0.0572, 0.5916, 0.2004], ["H", "2i", 0.0632, 0.4858, 0.9034], ["H", "2i", 0.0571, 0.144, 0.0351], ["H", "2i", 0.1524, 0.5639, 0.7766], ["H", "2i", 0.1046, 0.1443, 0.308], ["H", "2i", 0.1927, 0.4135, 0.3873], ["H", "2i", 0.2488, 0.9376, 0.0997], ["H", "2i", 0.3608, 0.3612, 0.0149], ["H", "2i", 0.3891, 0.4671, 0.2828], ["H", "2i", 0.4272, 0.0773, 0.8066], ["H", "2i", 0.3896, 0.827, 0.291], ["H", "2i", 0.4841, 0.421, 0.1216], ["H", "2i", 0.4387, 0.8426, 0.9237], ["S", "2i", 0.1407, 0.1709, 0.6072], ["S", "2i", 0.289, 0.7225, 0.5353]], "relaxed_in": "r²SCAN+rVV10", "starting_structure": "a measured one from the Crystallography Open Database"}, "values": {"refractive_index_at_long_wavelengths": 1.81, "electronic_permittivity": 3.29, "refractive_index_at_589_nm": 1.9, "refractive_index_at_589_nm_by_polarisation": {"at 43° from c": 1.67, "at 23° from b": 1.95, "at 34° from a": 2.05}, "birefringence_at_long_wavelengths": 0.293, "birefringence_at_589_nm": 0.372, "abbe_number": null, "onset_of_direct_absorption_at_1_per_μm_eV": 2.27, "onset_above_band_gap_eV": 0.04, "onset_of_direct_absorption_at_10_per_μm_eV": 3.18, "direct_absorption_at_589_nm_per_μm": 0, "efficiency_of_an_ideal_solar_cell_0.5_μm_thick_by_direct_absorption_percent": 10.8}, "ground_state": {"method": "r²SCAN+rVV10", "program": "dft", "energy_above_hull_meV_per_atom": 110, "magnetic_order": "none"}, "notes_on_the_results": {"notes": ["Every transition is moved up by 0.80 eV, which makes the least direct gap 2.23 eV, as in HSE06. That is also its band gap.", "The transition across r²SCAN+rVV10's least direct gap, at Γ, is weak: its Kane energy 2|p|²/m is 0.11 eV, as a mean over polarisations. The first transition at that point whose mean Kane energy is 1 eV or more lies 1.23 eV higher.", "Some polarisation reaches 1 per μm at 2.23 eV, and at 3.85 eV all of them do, a spread of 1.62 eV. The first polarisation lies at 14° from a and the last at 49° from a, 38° apart. In between, the strongest absorption falls back to 0.94 per μm, at 2.60 eV.", "Up to 9 eV, the mean ε₂, smoothed by 0.1 eV, has peaks of 1.5 at 3.6 eV, 1.5 at 5.8 eV, 2.1 at 6.7 eV and 2.2 at 8.0 eV.", "The mean index rises by 0.0580 from 656 to 486 nm, for an Abbe number of 15.4, which doesn't count, since the crystal absorbs at or near those wavelengths.", "Sunlight (AM1.5G) offers 10.1 mA/cm² above the band gap of 2.23 eV, of which a film 500 nm thick on a mirror, with no reflection at its front, absorbs 6.1. With only the radiative loss of a perfect absorber with that gap, a film's efficiency would be 10.8%.", "The remaining notes are on the crystal's structure and ground state.", "Its volume ends 6% smaller than in the measured structure from which it began. The calculation leaves out thermal and zero-point expansion.", "In our tests on crystals of molecules, so narrow a gap in r²SCAN+rVV10 was typically 25 to 40% narrower than HSE06's, which may itself be too narrow."]}, "run_times": {"this_property": ["HSE06 single point with band energies (52 atoms, 30 k-points, bands at 6 k-points): 23 s on 32 vCPUs (AMD EPYC).", "r²SCAN+rVV10 single point with independent-particle optics (52 atoms, 40 k-points, 20-point k-mesh for the optics, 186 bands, k·p interpolation between the k-points): 38 s on 16 vCPUs (AMD EPYC).", "r²SCAN+rVV10 single point with independent-particle optics (52 atoms, 40 k-points, 1 k-point for the optics, 62 empty bands): 22 s on 16 vCPUs (AMD EPYC).", "Together these used 28 vCPU-minutes."]}}